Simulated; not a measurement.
{"formula": "Sr3As4", "space_group": "Fdd2", "property": "a calculation that gave no result", "of": {"calculation": "a search for hops corrected by DFT", "settings": {"ion": "Sr", "by": "interstitial", "charge": 0, "directions": 3}}, "method": {"name": "a search for hops corrected by DFT, for the crystal as relaxed in r²SCAN+rVV10", "program": "UPET 0.3.1, and the DFT code"}, "caution": "The crystal's structure or ground state is in some doubt; see the notes after the results.", "structure": {"cell": {"a": 14.845, "b": 17.854, "c": 5.975}, "sites": [["Sr", "8a", 0, 0, 0], ["Sr", "16b", 0.002, 0.1672, 0.4745], ["As", "16b", 0.0859, 0.3299, 0.4811], ["As", "16b", 0.0859, 0.4978, 0.001]], "relaxed_in": "r²SCAN+rVV10", "starting_structure": "a measured one from the Crystallography Open Database"}, "ground_state": {"method": "r²SCAN+rVV10", "program": "dft", "energy_above_hull_meV_per_atom": 0, "magnetic_order": "none"}, "notes_on_the_results": {"notes": ["No barrier is given for interstitial Sr in a neutral cell in all three directions, since DFT didn't settle the saddle in 10 steps from the learned potential's structure. The search ran in the learned potential PET-MAD, in a supercell of 56 atoms that repeats every 12.0 Å, with the crystal's lattice held. The supercell is neutral, but its interstitial may pass charge to the crystal's bands, and a real one may be charged. As the potential relaxes it in this supercell, without DFT, the interstitial can rest in several forms. The lowest turned up only along one of the paths, and is at (0.36, 0.09, 0.42), with 5 As at 2.86 to 3.25 Å and 2 Sr at 3.12 to 3.30 Å (1 atom of As has moved 1.7 Å). Form A, which is 0.20 eV higher, is at (0.08, 0.13, 0.85), with 4 As at 2.81 to 3.13 Å and 3 Sr at 3.10 to 3.26 Å. Form B, which is 0.22 eV higher, is at (0.09, 0.20, 0.15), with 4 As at 2.82 to 3.03 Å and 3 Sr at 3.08 to 3.27 Å. In r²SCAN+rVV10, the form that turned up along a path is the lowest, and form A is 0.62 eV higher and form B is 0.65 eV higher. Energies are counted from the interstitial's lowest form, and the potential's values, in the same supercell, are in brackets. Those values, all of the potential's other figures below and the lengths of the hops come from structures that the potential relaxed and DFT didn't. The interstitial's hops calculated in r²SCAN+rVV10 are one from form A to form A, in which 2 atoms move together, by 2.77 and 2.77 Å, with its saddle at 0.80 eV (0.68); one from form A to form A, of 4.01 Å, at 0.95 eV (0.75); one from form A to form B, in which 2 atoms move together, by 2.85 and 2.42 Å, at 0.95 eV (0.75); one from form A to form B, of 2.14 Å, at 1.05 eV (0.60); one from form A to form B, in which 2 atoms move together, by 2.55 and 2.42 Å, at 1.07 eV (0.51); one from form B to form B, in which 2 atoms move together, by 2.98 and 2.42 Å, at 1.20 eV (0.86); one from form B to form B, in which 2 atoms move together, by 2.63 and 2.63 Å, at 1.20 eV (0.74); one from form A to form B, of 3.55 Å, at 1.24 eV (0.87). DFT's steps broke off before they had settled the saddle at 1.24 eV and the saddle at 1.20 eV, so each of those energies is only the last step's, and is no result. The potential's own energies, on structures that it relaxed and DFT didn't, give 0.75 eV in this supercell. Taken as they stand, DFT's give a path in all three directions at 0.95 eV. That figure comes from a run that broke down, so it is no result. For such a defect a potential can be much farther from DFT than for a simple ion in a salt. In the supercell the potential has 0.60 eV for the saddle that limits its own easiest path, and on the same structures, with no atom moved, a second potential, PET-OMat, has 0.74 eV.", "The remaining notes are on the crystal's structure and ground state.", "At its size, the gap in r²SCAN+rVV10 is typically 20 to 40% too narrow, by our tests, and can be under half the real one."]}, "run_times": {"this_calculation": ["The learned potential PET-MAD, relaxations and nudged elastic bands for an interstitial's hops, then single points of the smaller cell in PET-OMat (57 atoms, at least 26 paths, minima and saddles relaxed again with 225 atoms): 70 min on 16 vCPUs (AMD EPYC).", "The learned potential PET-MAD, finite-difference Hessian to precondition DFT's steps, 11 runs (57 atoms): 28 to 44 s each on 4 vCPUs, summing to 6.3 min.", "r²SCAN+rVV10 single point, 47 runs (57 atoms, 4 k-points, spin-polarised): 22 to 66 s each on 16 vCPUs (AMD EPYC), summing to 29 min.", "Together these used 27 vCPU-hours."]}}